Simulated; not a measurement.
{"formula": "Sc6CuIn5", "space_group": "Cmmm", "property": "Bader charges", "method": {"name": "r²SCAN, with Bader's analysis of the density", "program": "our DFT code", "known_error": "In our tests on over 100 crystals, our DFT code's and VASP's mean charges of an element differed by 0.01 e in the median, and by about 0.3 e at most, in perchlorates, where our DFT code's match a calculation with all the electrons."}, "notes": ["Sites are numbered by element in the order of the structure's list, and are given only where an element's atoms differ by 0.05 e or more.", "A Bader charge is not an oxidation state: in a salt it's usually smaller, and in an alloy it also counts how the atoms share the space.", "Our own script averages the atoms' charges, and gives any maximum of the density on a bond between two like atoms of a non-metal or metalloid to those atoms.", "Electrons between the atoms, as in an electride, count as an atom's unless the density has a maximum there."], "caution": "The crystal's structure or ground state is in some doubt; see the notes after the results.", "structure": {"cell": {"a": 4.53, "b": 13.627, "c": 8.335}, "sites": [["Sc", "4k", 0, 0, 0.2396], ["Sc", "8n", 0, 0.336, 0.2439], ["Cu", "2b", 0.5, 0, 0], ["In", "2c", 0.5, 0, 0.5], ["In", "4i", 0, 0.1628, 0], ["In", "4j", 0, 0.167, 0.5]], "relaxed_in": "r²SCAN", "starting_structure": "a calculated one from the Alexandria database"}, "values": {"mean_charges_e": {"Sc": 1.31, "Cu": -1.23, "In": -1.33}, "charges_of_unlike_sites_e": {"In1": -1.32, "In2": -1.41, "In3": -1.25}, "mean_basin_volumes_Å3": {"Sc": 13.4, "Cu": 24.0, "In": 30.6}}, "ground_state": {"method": "r²SCAN", "program": "our DFT code", "energy_above_hull_meV_per_atom": 48, "magnetic_order": "antiferromagnetic", "kind_of_order_is_decided_in_this_method": false}, "notes_on_the_results": {"notes": ["The remaining notes are on the crystal's structure and ground state.", "The magnetic order is undecided, since the lowest states are too close to rank with confidence. DFT often gives a metal weak moments that the real one lacks, so this one's may not be real."]}, "run_times": {"this_property": ["Our DFT code, r²SCAN single point with Bader charges (12 atoms, 384 k-points, spin-polarised): 69 s on 16 vCPUs (AMD EPYC)."]}}